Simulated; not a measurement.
{"step": "SiH4* + Cl* → SiH3* + HCl*", "face": "TiSi(210)", "about": "Part of a network of reactions for the thermal atomic layer deposition of TiSi on itself. The slab was cut from the crystal at rev-vdW-DF2's lattice (a = 6.520, b = 3.632, c = 4.994 Å), and is 8.2 Å thick, with its lowest 56% of atoms held and Si outermost. In rev-vdW-DF2 it had the lowest surface energy of 38 endings of 9 low-index faces that aren't polar, each in its smallest cell, at chemical potentials midway between those of the film's equilibria with its two neighbouring solids. In rev-vdW-DF2's tests of this slab with Cl, CO and an adatom, a finer k-mesh than the energies' moved an energy of adsorption by up to 0.005 eV (0.3%), a wider cell (where the site was the same) by 0.006 eV (0.4%), and more held layers by 0.03 eV (1.6%), where the percentages are of those energies' mean size.", "method": "Plane-wave PAW DFT in our DFT code. rev-vdW-DF2 made the structures and vibrations, from starts that learned potentials proposed, and r²SCAN+rVV10, optB88-vdW and RPBE are single points on those structures. optB88-vdW is close kin to rev-vdW-DF2, so their agreement shows little, and RPBE has no dispersion, so it binds large fragments too weakly. A star marks what is adsorbed. Each fragment is alone in its cell on a clean face, where a film that grows is crowded and rough. Energies are electronic, with no zero-point energy unless they say so. The slab is Ti32Si32, with its lowest 36 atoms held, in a cell of 0.97 nm² by 25 Å, with a dipole correction. Its k-mesh is 2×2 shifted for structures and 3×3 shifted for energies, which are extrapolated from a Gaussian smearing of 0.2 eV. Each energy had a search for lower electronic states. rev-vdW-DF2's also tested for a magnet, and the other methods have spin only where it found one. Wavenumbers are with the slab held still, so by the reduced mass the stretch of a bond to one of its atoms is too low, by up to about half where that atom is much the lighter. Reactants and products are each at their lowest found, and apart, from runs that aren't among those timed here. For a metal complex that any cycle doses, a whole silane, H2, O2, O3 and N2O, that is only among the forms in which it lands from the gas. Atoms count as bonded within 1.22 times the sum of their covalent radii plus 0.1 Å, and hollows of different stacking aren't told apart.", "search": "The learned potential PET-MAD began 36 scans and 80 guesses with the bonds half made, and refined the lowest, which it also tried at 24 other places. Another learned potential climbed from 32 copies of the lowest tops. DFT tried 2 of the lowest paths, and a lower one may exist. Moves between sites and conformers are taken to be faster than the step. One calculator jumped between all these structures, which is the likely cause of any warning on its trajectory's energy.", "known_errors": ["Against 15 barriers of small molecules on Ru, Rh, Ir and NiAl, derived from measurements (three are those of functionals that match molecular beams, one of them RPBE), the mean absolute error was 0.41 eV (46% of the mean size) in rev-vdW-DF2, 0.50 (55%) in r²SCAN+rVV10, 0.35 (39%) in optB88-vdW and 0.16 (18%) in RPBE. On average rev-vdW-DF2 put the 7 from the gas 0.56 eV (77%) too low, the 5 splittings on the surface 0.29 eV (31%) too low and the 3 recombinations 0.28 eV (22%) too high. In rev-vdW-DF2, 29 differences between them of over 0.2 eV (0.87 on average) were 58% off, and 86% had the right sign. So rev-vdW-DF2 missed our pass mark (0.2 eV and 25%, with differences under 50% off and 85% right in sign). RPBE met it. Trends between faces are barely tested. No measured case had a halogen, a precursor or a large ligand, or was on Mo or a silicide.", "A random 162 steps were searched again on PET-MAD alone, about three times as hard and from another seed. In rev-vdW-DF2 its top was over 0.1 eV lower (about 14% of a typical barrier) in 24, and that much higher in 11. Only 10 of the lower ones were converged saddles that lead to the products, and those were at most 0.5 eV lower.", "As a test of the program alone, VASP made r²SCAN+rVV10 single points on the same structures for 1099 steps of smaller fragments without spin. Its barriers differed from our DFT code's by a mean 0.004 eV (0.6% of their mean size), and by at most 0.03."], "outcome": "On the lowest proposed path DFT couldn't converge this step's saddle, so the barrier is only an estimate, which may be too high or too low. The top is no stationary point: DFT relaxed it with its reacting coordinates held where PET-MAD's path was highest, and with springs on any other bond within the adsorbate that was about to part. ", "reaction_energy_eV": {"rev-vdW-DF2": 1.17, "r²SCAN+rVV10": 1.17, "optB88-vdW": 1.27, "RPBE": 1.15, "range": "0.12 eV, 10% of their mean size (0.10 eV without RPBE)", "signs": "agree"}, "in_rev-vdW-DF2": {"apart": {"SiH4*": "Si to 1 Si and 2 Ti; H to 1 Ti (×2)", "Cl*": "Cl to 1 Ti", "HCl*": "Cl to 1 Ti", "SiH3*": "Si to 1 Si and 2 Ti; H to 1 Ti (×2)"}, "at_the_top": {"bonds_to_the_slab_Å": {"Si1–Ti(s)": [2.67, 2.72], "H5–Ti(s)": [1.97], "Cl6–Ti(s)": [2.65]}, "own_bonds_Å": {"Si1–H2": 1.51, "Si1–H4": 1.52, "Si1–H5": 1.58, "H3–Cl6": 1.29}, "bader_charge_e": -0.48, "bader_charges_e": {"Si1": 1.51, "H2": -0.66, "H3": 0.29, "H4": -0.65, "H5": -0.66, "Cl6": -0.31}, "work_function_eV": {"clean": 4.59, "with_it": 4.43}, "d_band_centre_of_the_bonded_atoms_when_clean_eV": 1.03, "largest_move_of_a_slab_atom_Å": 0.14, "wavenumbers_cm-1": "304i 44i 48 87 133 140 233 250 359 475 551 747 932 1153 1661 2007 2051 2837", "structure_Å": "Si1 0.00 0.00 1.58; H2 -1.24 0.45 2.32; H3 1.85 2.50 2.58; H4 1.10 0.12 2.62; H5 -0.26 -1.56 1.61; Cl6 2.82 3.31 2.32; Ti(s) 0.58 1.01 -0.82; Ti(s) -0.02 -1.95 -0.31; Ti(s) 2.63 3.51 -0.31"}}, "notes": ["Another path has a saddle in rev-vdW-DF2, at +0.64 eV from this top."], "run_times": ["a search for a fragment's poses with the learned potential PET-MAD (69 atoms): 277 s on 16 vCPUs (Intel Xeon).", "a search for a step's saddles with the learned potential PET-MAD (70 atoms): 2,860 s on 16 vCPUs (AMD EPYC).", "rev-vdW-DF2 search for a saddle and its ends in our DFT code, with the learned potential PET-MAD choosing the steps, 2 runs (70 atoms): 327 to 2,790 s each on 16 vCPUs (AMD EPYC).", "rev-vdW-DF2 relaxation of a slab in our DFT code (64 atoms): 52 s on 16 vCPUs (Intel Xeon).", "rev-vdW-DF2 single point on a slab in our DFT code, with a search for lower electronic states, 3 runs (64 to 70 atoms): 60 to 227 s each on 16 vCPUs (AMD EPYC, Intel Xeon).", "r²SCAN+rVV10 single point on a slab in our DFT code, with a search for lower electronic states, 2 runs (64 to 70 atoms): 147 to 346 s each on 16 vCPUs (Intel Xeon).", "optB88-vdW single point on a slab in our DFT code, with a search for lower electronic states, 2 runs (64 to 70 atoms): 69 to 72 s each on 16 vCPUs (Intel Xeon).", "RPBE single point on a slab in our DFT code, with a search for lower electronic states, 2 runs (64 to 70 atoms): 28 to 32 s each on 16 vCPUs (AMD EPYC, Intel Xeon).", "searches for saddles and their ends with a learned potential, and not DFT (70 atoms): 25 s on one shared H100.", "rev-vdW-DF2 force constants of an adsorbate by finite differences in our DFT code (70 atoms): 1,074 s on 16 vCPUs (Intel Xeon)."]}